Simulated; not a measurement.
{"fragment": "Al(C2H5)3", "formula": "AlC6H15", "face": "Al₃Sc(111)", "about": "Part of a network of reactions for the thermal atomic layer deposition of Al3Sc on itself. The slab was cut from the crystal at rev-vdW-DF2's lattice (a = 4.094 Å), and is 7.3 Å thick, with its lowest 50% of atoms held and Al and Sc outermost. In rev-vdW-DF2 it had the lowest surface energy of 9 endings of 5 low-index faces that aren't polar, each in its smallest cell, at chemical potentials midway between those of the film's equilibria with its two neighbouring solids. In rev-vdW-DF2's tests of this slab with Cl, CO and an adatom, a finer k-mesh than the energies' moved an energy of adsorption by up to 0.03 eV (2.3%), a wider cell (where the site was the same) by 0.04 eV (2.8%), and more held layers by 0.11 eV (7.6%), where the percentages are of those energies' mean size.", "method": "Plane-wave PAW DFT. rev-vdW-DF2 made the structures and vibrations, from starts that learned potentials proposed, and r²SCAN+rVV10, optB88-vdW and RPBE are single points on those structures. optB88-vdW is close kin to rev-vdW-DF2, so their agreement shows little, and RPBE has no dispersion, so it binds large fragments too weakly. A star marks what is adsorbed. Each fragment is alone in its cell on a clean face, where a film that grows is crowded and rough. Energies are electronic, with no zero-point energy unless they say so. The slab is Al48Sc16, with its lowest 32 atoms held, in a cell of 1.16 nm² by 25 Å, with a dipole correction. Its k-mesh is 2×2 shifted for structures and 3×3 shifted for energies, which are extrapolated from a Gaussian smearing of 0.2 eV. Each energy had a search for lower electronic states. rev-vdW-DF2's also tested for a magnet, and the other methods have spin only where it found one. Free molecules and solids were relaxed in rev-vdW-DF2 too, in cells and meshes of their own, and each method has one cutoff for them and the slab. Atoms count as bonded within 1.22 times the sum of their covalent radii plus 0.1 Å, and hollows of different stacking aren't told apart. Wavenumbers are with the slab held still, so by the reduced mass the stretch of a bond to one of its atoms is too low, by up to about half where that atom is much the lighter.", "search": "The learned potential PET-MAD relaxed 112 starts, which were made by bringing the free molecule down onto the face, and as that could put its centre on the slab, 72 more that were docked. It then tried 96 changes to the lowest. Another learned potential relaxed 144 more starts. DFT relaxed 5 of the proposed structures.", "known_errors": ["Against 9 binding energies of H, O and small molecules on Ru, Rh and Ir, derived from measurements, the mean absolute error was 0.33 eV (29% of the mean size) in rev-vdW-DF2, 0.49 (43%) in r²SCAN+rVV10, 0.33 (29%) in optB88-vdW and 0.29 (25%) in RPBE. In rev-vdW-DF2, all of them were too strong. RPBE's error is mostly that of NH₃ and two alkanes, which it binds too weakly or not at all. In rev-vdW-DF2, 7 differences between them of over 0.2 eV (0.61 on average) were 25% off, and 100% had the right sign. So rev-vdW-DF2 missed our pass mark (0.2 eV and 25%, with differences under 50% off and 85% right in sign). Trends between faces are barely tested. No measured case had a halogen, a precursor or a large ligand, or was on Mo or a compound.", "In all 26 whole reactions that were checked against tabulated enthalpies (of metal halides, carbonyls and RuO₄), all four methods put the way from the gaseous precursor to the film too far uphill, by a mean 1.6 to 1.9 eV a molecule (47% to 57% of the mean size). Their spread doesn't show this error, and how it's shared among the steps is unknown.", "A random 75 early fragments were searched again, about three times as hard and from another seed. In rev-vdW-DF2 that found a state over 0.1 eV lower (3% of a mean formation energy) in 6 of them, by at most 0.8 eV. The larger ones among them had had about 50 to 65 starts on PET-MAD, where later ones have 112."], "adsorption_energy_eV": {"reaction": "Al(C2H5)3(g) → Al(C2H5)3*", "rev-vdW-DF2": -1.43, "r²SCAN+rVV10": -1.47, "optB88-vdW": -1.49, "RPBE": -0.05, "range": "1.44 eV, 130% of their mean size (0.06 eV without RPBE)", "signs": "agree"}, "formation_energy_eV": {"reaction": "Al(solid) + 6 CH4(g) → Al(C2H5)3* + 4.5 H2(g)", "rev-vdW-DF2": 2.98, "r²SCAN+rVV10": 3.41, "optB88-vdW": 2.71, "RPBE": 4.91, "range": "2.20 eV, 63% of their mean size (0.70 eV without RPBE)", "signs": "agree"}, "desorption": {"about": "Whole, by detailed balance with an ideal gas, assuming that every collision sticks with no barrier, on 15 sites a nm². It may react sooner. The adsorbate's atoms vibrate harmonically on a rigid slab, with imaginary modes and those under 50 cm⁻¹ raised to that, which understates the entropy of what is loosely bound.", "°C": [200, 300, 400], "rev-vdW-DF2_zero_point_change_on_adsorbing_eV": -0.02, "free_energy_of_adsorption_at_10_Pa_eV": {"rev-vdW-DF2": [-0.04, 0.25, 0.54], "r²SCAN+rVV10": [-0.08, 0.21, 0.5], "optB88-vdW": [-0.1, 0.19, 0.47]}, "log10_rate_constant_per_s": {"rev-vdW-DF2": [3.5, 6.0, 7.8], "r²SCAN+rVV10": [3.1, 5.7, 7.5], "optB88-vdW": [2.8, 5.5, 7.3], "range": [0.7, 0.5, 0.5]}, "unbound_at_this_structure_or_too_weakly_bound_for_a_rate_in": ["RPBE"]}, "in_rev-vdW-DF2": {"bonded": "Al to 2 Al and 1 Sc; C to 1 Sc; H to 1 Sc", "bonds_to_the_slab_Å": {"Al1–Al(s)": [2.91, 2.91], "Al1–Sc(s)": [3.05], "C2–Sc(s)": [2.64], "H3–Sc(s)": [2.15]}, "own_bonds_Å": {"Al1–C2": 2.06, "C2–C5": 1.54, "Al1–C9": 2.02, "C9–C12": 1.53, "Al1–C16": 2.02, "C16–C19": 1.53}, "bader_charge_e": -0.4, "bader_charges_e": {"Al1": 1.91, "C2": -0.69, "C5": 0.03, "C9": -0.62, "C12": 0.04, "C16": -0.62, "C19": 0.04}, "work_function_eV": {"clean": 4.43, "with_it": 4.29}, "d_band_centre_of_the_bonded_atoms_when_clean_eV": 1.95, "largest_move_of_a_slab_atom_Å": 0.2, "wavenumbers_cm-1": "42 59 66 77 88 100 103 111 124 134 140 166 176 212 218 253 274 318 461 499 523 565 573 620 859 878 889 922 933 965 974 997 1000 1144 1149 1178 1198 1203 1205 1324 1329 1357 1380 1388 1389 1391 1395 1424 1435 1436 1441 2673 2790 2793 2864 2874 2896 2911 2923 2932 2936 2938 2963 2981 2987 2991", "poses_and_their_eV_above_it_on_the_structures_mesh": [["Al to 2 Al and 1 Sc; C to 1 Sc; H to 1 Sc", 0.0], ["Al to 2 Al and 1 Sc; C to 1 Sc; H to 1 Sc (×2)", 0.0], ["Al to 2 Al and 1 Sc; C to 1 Sc; H to 1 Sc", 0.02]], "structure_Å": "Al1 0.00 0.00 2.39; C2 -0.05 2.04 2.64; H3 -0.35 2.84 1.91; H4 -0.95 2.07 3.29; C5 1.15 2.59 3.43; H6 1.31 2.03 4.36; H7 1.02 3.65 3.69; H8 2.09 2.51 2.85; C9 1.68 -0.73 3.24; H10 1.53 -0.43 4.30; H11 2.56 -0.16 2.89; C12 2.00 -2.23 3.21; H13 1.18 -2.84 3.63; H14 2.92 -2.49 3.75; H15 2.13 -2.59 2.16; C16 -1.69 -0.74 3.23; H17 -2.55 -0.16 2.87; H18 -1.54 -0.42 4.29; C19 -2.02 -2.23 3.23; H20 -2.96 -2.47 3.75; H21 -1.22 -2.84 3.67; H22 -2.13 -2.62 2.19; Sc(s) -0.02 1.90 0.00; Al(s) -1.47 -0.60 -0.04; Al(s) 1.45 -0.58 -0.06"}, "run_times": ["a search for a fragment's poses with the learned potential PET-MAD (86 atoms): 1,544 s on 16 vCPUs (AMD EPYC).", "relaxations with a learned potential, and not DFT (86 atoms): 24 s on one shared H100.", "rev-vdW-DF2 relaxation of a slab, 6 runs (64 to 86 atoms): 17 to 276 s each on 16 vCPUs (AMD EPYC, Intel Xeon).", "rev-vdW-DF2 single point on a slab, with a search for lower electronic states, 3 runs (64 to 86 atoms): 14 to 193 s each on 16 vCPUs (AMD EPYC).", "r²SCAN+rVV10 single point on a slab, with a search for lower electronic states, 2 runs (64 to 86 atoms): 59 to 111 s each on 16 vCPUs (AMD EPYC).", "optB88-vdW single point on a slab, with a search for lower electronic states, 2 runs (64 to 86 atoms): 23 to 33 s each on 16 vCPUs (AMD EPYC).", "RPBE single point on a slab, with a search for lower electronic states, 2 runs (64 to 86 atoms): 12 to 33 s each on 16 vCPUs (AMD EPYC).", "rev-vdW-DF2 force constants of an adsorbate by finite differences in the DFT code, 4 runs (86 atoms): 323 to 573 s each on 16 vCPUs (AMD EPYC)."]}